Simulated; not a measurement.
{"layers_of": "EtCp", "formula": "C7H9", "series": "Only the coverage changes.", "abbreviations": {"EtCp": "ethylcyclopentadienyl, C7H9"}, "face": "Ir(111)", "about": "Part of a network of reactions for the thermal atomic layer deposition of Ir on itself. The slab was cut from the crystal at rev-vdW-DF2's lattice (a = 3.859 Å), and is 11.1 Å thick, with its lowest 67% of atoms held. In rev-vdW-DF2's tests of this slab with Cl, CO and an adatom, a finer k-mesh than the energies' moved an energy of adsorption by up to 0.02 eV (1.0%), a wider cell (where the site was the same) by 0.05 eV (2.3%), and more held layers by 0.06 eV (2.9%), where the percentages are of those energies' mean size.", "method": "Plane-wave PAW DFT in our DFT code. rev-vdW-DF2 made the structures and vibrations, from starts that learned potentials proposed, and r²SCAN+rVV10, optB88-vdW and RPBE are single points on those structures. optB88-vdW is close kin to rev-vdW-DF2, so their agreement shows little. RPBE has no dispersion, so it binds large fragments too weakly, to the slab and to each other. A star marks what is adsorbed. Energies are electronic, with no zero-point energy unless they say so. PET-MAD ran with D3 dispersion. The slab is Ir96, with its lowest 64 atoms held, in a cell of 1.03 nm² by 30 Å, with a dipole correction. Its k-mesh is 2×2 shifted for structures and 3×3 shifted for energies, which are extrapolated from a Gaussian smearing of 0.2 eV. Each energy had a search for lower electronic states. rev-vdW-DF2's also tested for a magnet, and the other methods have spin only where it found one. Each layer is the lowest that was found with every copy whole and touching the slab, and with no atom of the slab over about 1.8 Å from its site. It has to repeat with the cell, so an order that doesn't fit is missed. Copies may not come within bonding distance, of about 1.25 single bonds, except by metal, Si or B atoms, or as bare P. Nothing here tests a layer against breaking up, or against a compound of the film. The cell holds only a few copies, and some counts can't pack evenly in it. So where the binding jumps, and by how much, depends on the cell as well as on the ligand. ", "known_errors": ["Against 9 binding energies of H, O and small molecules on Ru, Rh and Ir, derived from measurements, the mean absolute error was 0.33 eV (29% of the mean size) in rev-vdW-DF2, 0.49 (43%) in r²SCAN+rVV10, 0.33 (29%) in optB88-vdW and 0.29 (25%) in RPBE. In rev-vdW-DF2, all of them were too strong. RPBE's error is mostly that of NH₃ and two alkanes, which it binds too weakly or not at all. In rev-vdW-DF2, 7 differences between them of over 0.2 eV (0.61 on average) were 25% off, and 100% had the right sign. So rev-vdW-DF2 missed our pass mark (0.2 eV and 25%, with differences under 50% off and 85% right in sign). Trends between faces are barely tested. No measured case had a halogen, a precursor or a large ligand, or was on Mo or a compound.", "Against the 7 densest layers seen in vacuum on Ru and Rh, the mean absolute error was 0.10 of a layer (17% of the mean size) in rev-vdW-DF2, 0.14 (23%) in r²SCAN+rVV10, 0.10 (17%) in optB88-vdW and 0.08 (14%) in RPBE. Ours end where one more molecule binds by under 30 kT, partly at assumed temperatures, and Cl's and Br's were 56% and 31% too dense in rev-vdW-DF2, though slow sticking may limit the measured ones. Against 2 measured falls of binding with coverage on Ru, the mean absolute error was 0.18 eV (41% of the mean size) in rev-vdW-DF2, 0.15 (34%) in r²SCAN+rVV10, 0.18 (40%) in optB88-vdW and 0.07 (16%) in RPBE. So rev-vdW-DF2 met our pass mark (20% in the layers, and 0.2 eV and 50% in the falls). No measured case was of a large ligand, or on Mo or a compound.", "For 42 random fragments and faces, a search twice as long from another seed differed by 0.010 eV a copy on average over 216 counts (4% of their mean change with coverage), and 0.24 at worst, where no atom of the slab had moved by over 0.8 Å. Where one had, it was 0.037 eV a copy on average over 69 counts (11% of their mean change with coverage), and 0.23 at worst.", "In 54 random cases with no spin in the narrower cells, VASP's r²SCAN+rVV10 gave the changes in a copy's mean energy with coverage within 0.011 eV of this program's on average (2.4% of their mean size), and 0.05 eV at worst."], "search": "At each count the learned potential PET-MAD began 64 to 96 relaxations, of ordered and random arrangements and of changes to the lowest. Another learned potential also ranked the lowest, with short anneals. DFT relaxed up to 5 of each count, and a lower one may exist.", "reaction": "7 CH4(g) → (EtCp)* + 9.5 H2(g)", "how_to_read": "A further copy's energy is the mean for those added since the row before. Structures have z from the clean slab's highest atom, and leave out H. Distances between copies leave out H.", "clean_face_in_rev-vdW-DF2": {"sides_Å": [[10.91, 0.0], [-5.46, 9.45]], "repeats_of_its_smallest_cell": 16, "work_function_eV": 5.75, "highest_atoms_Å": "Ir 0.00 0.00 -2.18; Ir -1.36 2.36 -2.18; Ir -2.72 4.72 -2.18; Ir -4.09 7.09 -2.18; Ir 2.73 0.00 -2.18; Ir 1.37 2.36 -2.18; Ir 0.00 4.72 -2.18; Ir -1.36 7.09 -2.18; Ir 5.46 0.00 -2.18; Ir 4.10 2.36 -2.18; Ir 2.73 4.72 -2.18; Ir 1.37 7.09 -2.18; Ir 8.19 0.00 -2.18; Ir 6.83 2.36 -2.18; Ir 5.46 4.72 -2.18; Ir 4.10 7.09 -2.18; Ir 0.01 1.57 0.00; Ir -1.35 3.93 0.00; Ir -2.72 6.29 0.00; Ir -4.08 8.66 0.00; Ir 2.74 1.57 0.00; Ir 1.38 3.93 0.00; Ir 0.01 6.29 0.00; Ir -1.35 8.66 0.00; Ir 5.47 1.57 0.00; Ir 4.11 3.93 0.00; Ir 2.74 6.29 0.00; Ir 1.38 8.66 0.00; Ir 8.20 1.57 0.00; Ir 6.83 3.93 0.00; Ir 5.47 6.29 0.00; Ir 4.11 8.66 0.00"}, "layers": [{"copies": 1, "per_nm²": 1.0, "each_further_copy_eV": {"rev-vdW-DF2": 4.65, "r²SCAN+rVV10": 5.16, "optB88-vdW": 4.76, "RPBE": 7.35, "range": "2.70 eV, 49% of their mean size (0.51 eV without RPBE)", "signs": "agree"}, "in_rev-vdW-DF2": {"copies_by_their_bonds": {"C to 1 Ir (×5)": 1}, "bonds_to_the_slab_Å": {"C–Ir": "2.13 to 2.23"}, "mean_bader_charge_e": -0.08, "work_function_eV": 4.46, "largest_move_of_a_slab_atom_Å": 0.22, "structure_Å": "C 7.57 1.92 3.32; C 6.15 2.37 3.02; C 5.98 3.67 2.26; C 6.92 4.76 2.25; C 6.17 6.04 2.21; C 4.77 5.72 2.17; C 4.60 4.24 2.11"}}, {"copies": 2, "per_nm²": 1.9, "each_further_copy_eV": {"rev-vdW-DF2": 5.01, "r²SCAN+rVV10": 5.61, "optB88-vdW": 5.06, "RPBE": 7.62, "range": "2.61 eV, 45% of their mean size (0.60 eV without RPBE)", "signs": "agree"}, "mean_of_all_copies_eV": {"rev-vdW-DF2": 4.83, "r²SCAN+rVV10": 5.38, "optB88-vdW": 4.91, "RPBE": 7.48}, "in_rev-vdW-DF2": {"copies_by_their_bonds": {"C to 1 Ir (×5)": 2}, "bonds_to_the_slab_Å": {"C–Ir": "2.13 to 2.20"}, "to_the_nearest_other_copy_Å": "3.82", "mean_bader_charge_e": -0.19, "work_function_eV": 3.95, "largest_move_of_a_slab_atom_Å": 0.2, "structure_Å": "C 4.31 8.74 4.55; C 4.68 8.98 3.08; C 3.67 8.39 2.11; C 3.45 6.90 2.16; C 2.05 6.60 2.22; C 1.30 7.89 2.22; C 2.27 8.95 2.16; C 6.68 3.85 4.57; C 6.28 3.62 3.11; C 7.29 4.20 2.12; C 7.50 5.69 2.17; C 8.91 5.99 2.22; C 9.65 4.70 2.23; C 8.68 3.64 2.17"}}, {"copies": 3, "per_nm²": 2.9, "each_further_copy_eV": {"rev-vdW-DF2": 5.72, "r²SCAN+rVV10": 6.31, "optB88-vdW": 5.8, "RPBE": 9.08, "range": "3.36 eV, 50% of their mean size (0.59 eV without RPBE)", "signs": "agree"}, "mean_of_all_copies_eV": {"rev-vdW-DF2": 5.13, "r²SCAN+rVV10": 5.69, "optB88-vdW": 5.21, "RPBE": 8.02}, "in_rev-vdW-DF2": {"copies_by_their_bonds": {"C to 1 Ir (×5)": 3}, "bonds_to_the_slab_Å": {"C–Ir": "2.08 to 2.25"}, "to_the_nearest_other_copy_Å": "3.28 to 3.35", "mean_bader_charge_e": -0.27, "work_function_eV": 3.53, "largest_move_of_a_slab_atom_Å": 0.22, "structure_Å": "C -5.41 9.15 4.58; C -4.96 9.59 3.18; C -4.61 8.42 2.29; C -3.24 8.01 2.15; C -3.12 6.53 2.07; C -4.53 6.04 2.17; C -5.43 7.17 2.24; C 0.53 5.57 4.41; C 0.26 5.43 2.90; C 1.37 4.70 2.21; C 2.74 5.26 2.07; C 3.65 4.05 2.00; C 2.82 2.77 2.07; C 1.44 3.27 2.18; C 8.07 2.73 4.62; C 8.40 2.88 3.13; C 7.65 1.90 2.27; C 8.01 0.51 2.15; C 6.80 -0.35 2.06; C 5.66 0.60 2.17; C 6.15 1.94 2.24"}}, {"copies": 4, "per_nm²": 3.9, "each_further_copy_eV": {"rev-vdW-DF2": 8.47, "r²SCAN+rVV10": 9.2, "optB88-vdW": 8.33, "RPBE": 11.15, "range": "2.82 eV, 30% of their mean size (0.87 eV without RPBE)", "signs": "agree"}, "mean_of_all_copies_eV": {"rev-vdW-DF2": 5.96, "r²SCAN+rVV10": 6.57, "optB88-vdW": 5.99, "RPBE": 8.8}, "in_rev-vdW-DF2": {"copies_by_their_bonds": {"C to 1 Ir (×5)": 2, "C to 1 Ir": 1, "C to 1 Ir (×4)": 1}, "bonds_to_the_slab_Å": {"C–Ir": "2.09 to 2.35"}, "to_the_nearest_other_copy_Å": "3.12 to 3.15", "mean_bader_charge_e": -0.24, "work_function_eV": 3.57, "largest_move_of_a_slab_atom_Å": 0.36, "structure_Å": "C -2.88 5.71 7.00; C -3.13 6.86 6.01; C -3.27 6.37 4.60; C -2.37 6.53 3.58; C -2.79 5.76 2.38; C -4.06 5.17 2.82; C -4.35 5.53 4.11; C 0.86 4.58 4.74; C 0.32 4.65 3.30; C 1.45 4.68 2.30; C 2.28 5.93 2.23; C 3.65 5.56 2.11; C 3.76 4.09 2.03; C 2.37 3.58 2.14; C 7.09 1.42 4.64; C 6.76 2.06 3.28; C 6.15 1.08 2.31; C 6.71 -0.30 2.18; C 5.60 -1.21 2.06; C 4.35 -0.47 2.01; C 4.72 0.96 2.16; C 0.89 0.53 4.90; C 1.88 0.36 3.73; C 1.08 0.18 2.44; C 0.40 -1.08 2.25; C -1.05 -0.81 2.09; C -1.20 0.63 2.06; C 0.10 1.27 2.13"}}], "denser_layers": "With 5 copies PET-MAD's relaxations left no such layer: two copies came within bonding distance (64 starts). DFT didn't try that count. Beyond 3 in the cell further copies bind over 3.5 eV more weakly than a lone one in rev-vdW-DF2, so those rows are forced packings. A real layer may saturate well before that.", "whether_the_methods_agree_on_further_copies": {"margin_eV": 0.05, "on_each_member's_sign": {"agree": 4, "disagree": 0}, "on_each_pair's_order": {"agree": 6, "disagree": 0}}, "run_times": ["a search for a fragment's layers with the learned potential PET-MAD (176 atoms): 3,040 s on 16 vCPUs (AMD EPYC).", "anneals by molecular dynamics, and relaxations with a learned potential, and not DFT, 4 runs (112 to 160 atoms): 79 to 128 s each on one shared H100.", "relaxations with a learned potential, and not DFT, 4 runs (112 to 160 atoms): 1 to 2 s each on one shared H100.", "rev-vdW-DF2 relaxation of a slab in our DFT code, 19 runs (96 to 160 atoms): 58 to 329 s each on 16 vCPUs (AMD EPYC).", "rev-vdW-DF2 single point on a slab in our DFT code, with a search for lower electronic states, 6 runs (96 to 160 atoms): 37 to 954 s each on 16 vCPUs (AMD EPYC).", "r²SCAN+rVV10 single point on a slab in our DFT code, with a search for lower electronic states, 5 runs (96 to 160 atoms): 276 to 481 s each on 16 vCPUs (AMD EPYC).", "optB88-vdW single point on a slab in our DFT code, with a search for lower electronic states, 5 runs (96 to 160 atoms): 70 to 152 s each on 16 vCPUs (AMD EPYC).", "RPBE single point on a slab in our DFT code, with a search for lower electronic states, 5 runs (96 to 160 atoms): 52 to 99 s each on 16 vCPUs (AMD EPYC)."]}